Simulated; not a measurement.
{"formula": "VW6Cr", "space_group": "Cmmm", "property": "electric field gradients and quadrupole couplings", "method": {"name": "r²SCAN", "program": "dft", "known_error": "In our tests on 74 crystals, 83 quadrupole couplings of various elements lay typically 10% from the measured ones, and within 25% four times in five, though small ones can be far off."}, "notes": ["The gradients are for atoms at rest. Vzz is the tensor's principal value of largest size. A coupling is the size of eQVzz/h, for the isotope's tabulated quadrupole moment Q (Stone, IAEA, INDC(NDS)-0833, 2021). A site's number counts its element's sites in the structure's order.", "Spin–orbit coupling is left out, which can move the gradients at and beside W. In our tests it moved some heavy elements' by next to nothing, and Bi's in Bi₂Se₃ by over half.", "We haven't compared a gradient at W1, W2 and W3 with measurement, so the known error doesn't cover it.", "The remaining notes are on the crystal's structure and ground state.", "r²SCAN puts the magnetic metals Cr, Fe and Co too low in energy beside many of their compounds, so one that has been made can seem unstable, most of all where that element is among its competing phases."], "caution": "Some of these results are doubtful; see the notes after them.", "structure": {"cell": {"a": 6.233, "b": 8.793, "c": 4.398}, "sites": [["V", "2a", 0, 0, 0], ["W", "4e", 0.25, 0.25, 0], ["W", "4h", 0.2516, 0, 0.5], ["W", "4j", 0, 0.2494, 0.5], ["Cr", "2b", 0.5, 0, 0]], "relaxed_in": "r²SCAN", "starting_structure": "a calculated one from the Alexandria database"}, "values": {"sites": {"V": {"Vzz_1e21_V_per_m2": 0.72, "asymmetry": 0.31, "Vzz_axis": "along a", "isotope": "51V", "quadrupole_coupling_size_MHz": 0.91, "highest_NQR_line_MHz": 0.193}, "W1": {"Vzz_1e21_V_per_m2": -5.83, "asymmetry": 0.75}, "W2": {"Vzz_1e21_V_per_m2": -5.47, "asymmetry": 0.72}, "W3": {"Vzz_1e21_V_per_m2": -1.41, "asymmetry": 0.04}, "Cr": {"Vzz_1e21_V_per_m2": -0.47, "asymmetry": 0.49, "isotope": "53Cr", "quadrupole_coupling_size_MHz": 1.69, "highest_NQR_line_MHz": 0.879}}}, "ground_state": {"method": "r²SCAN", "program": "dft", "energy_above_hull_meV_per_atom": 76, "magnetic_order": "none"}, "notes_on_the_results": {"notes": ["At V, a coarser mesh of k-points changes the gradient by 7%.", "By Löwdin's projections, V's d orbitals hold 3.93 electrons, and dxy + dx²−y² − (dxz + dyz)/2 − dz² is +0.01, with z along the axis of Vzz. These counts move charge from anions to cations, so they compare only between sites with like neighbours, and to about 0.03 electron. A positive imbalance makes Vzz more positive, but uneven p orbitals, which aren't counted, often outweigh it.", "At W1, W2, W3 and Cr, a coarser mesh of k-points may change the gradient by up to a quarter, or by 0.04 × 10²¹ V/m² where it is small."]}, "run_times": {"this_property": ["r²SCAN single point with electric field gradients, 2 runs (8 atoms): 14 s (1,600 k-points) and 34 s (3,380 k-points) on 16 vCPUs (AMD EPYC).", "r²SCAN single point (8 atoms, 720 k-points): 31 s on 4 vCPUs (AMD EPYC).", "Together these used 15 vCPU-minutes."]}}